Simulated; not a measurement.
{"formula": "CeCr6S8", "space_group": "R-3", "property": "magnetic ground state among collinear orders", "method": {"name": "r²SCAN", "program": "dft", "known_error": "On compounds of Ce, Yb and the actinides in our tests, it told rightly whether a magnet has a net moment or is an antiferromagnet in 29 of 41, and gave moments to 30 of 43 that have no magnetic order. Its competing phases and elements may have used any of our builds. Put on one zero, their energies agreed within 0.13 meV per atom in nine of ten, but about one magnetic run in fifty ended in another state."}, "notes": ["The moments are spins alone, and a site's is that within a sphere whose radius is about 0.4 of its atom's shortest bond.", "A label such as S2 counts that element's sites, in the structure's order.", "r²SCAN leaves the 4f electron of trivalent Ce at the Fermi level, which can make an insulator a metal. A partly filled 4f shell has several states in r²SCAN, and a calculation can end in one that is up to 0.1 eV per atom above the lowest.", "Plain r²SCAN's moments in the antiferromagnetic metals that we tested were about right where the measured ones are large, but 1 to 2 μB too high where those are about 2 μB or less. Plain r²SCAN also gives moments, small or large, to many metals that have no magnetic order.", "r²SCAN's large moments on Cr made several metals' volumes over 5% too large in our tests.", "The moment on Ce is the spin alone, without the orbital moment, which opposes the spin and is usually larger.", "r²SCAN puts the magnetic metals Cr, Fe and Co too low in energy beside many of their compounds, so this crystal's energy above the hull may be too high."], "caution": "Some of these results are doubtful; see the notes after them.", "values": {"magnetic_order": "antiferromagnetic", "kind_of_order_is_decided_in_this_method": true, "net_moment_μB_per_formula_unit": 0.0, "site_moments_μB": {"Ce": [1.03, -1.03], "Cr": [2.86, -2.86], "S2": 0.0}, "list_of_orders": [{"order": "the ground state's order (spins opposed in 2/3 of the Cr–Cr pairs at 2.78 Å, 2/3 at 2.81 Å, all at 3.03 Å and 1/3 at 4.47 Å)", "energy_meV_per_magnetic_atom": -295}, {"order": "spins opposed in 2/3 of the Cr–Cr pairs at 2.78 Å, 2/3 at 2.81 Å, 1/3 at 3.03 Å and all at 4.47 Å", "energy_meV_per_magnetic_atom": -273}, {"order": "spins opposed in 2/3 of the Cr–Cr pairs at 2.78 Å, 2/3 at 2.81 Å, half at 3.03 Å and half at 4.47 Å", "energy_meV_per_magnetic_atom": -267}, {"order": "spins opposed in 2/3 of the Cr–Cr pairs at 2.78 Å, 2/3 at 2.81 Å, none at 3.03 Å and 2/3 at 4.47 Å", "energy_meV_per_magnetic_atom": -248}, {"order": "Ce opposed to Cr", "energy_meV_per_magnetic_atom": -10.1}, {"order": "parallel spins", "energy_meV_per_magnetic_atom": 0}]}, "structure": {"cell": {"a": 9.181, "c": 11.348}, "sites": [["Ce", "3a", 0, 0, 0], ["Cr", "18f", 0.0219, 0.194, 0.3932], ["S", "6c", 0, 0, 0.2502], ["S", "18f", 0.0147, 0.3904, 0.2506]], "relaxed_in": "r²SCAN", "starting_structure": "a guess, made by putting other elements into another crystal's structure, and relaxing or resizing it with learned potentials"}, "ground_state": {"method": "r²SCAN", "program": "dft", "energy_above_hull_meV_per_atom": 41}, "notes_on_the_results": {"notes": ["By their coarse meshes of k-points, the list's energies can be several meV off.", "Cr spins are opposed in 2/3 of the Cr–Cr pairs at 2.93 Å and in 7/9 at 2.95 Å. Ce spins are opposed in all of the Ce–Ce pairs at 6.51 Å and in none at 9.18 Å.", "This is the lowest state found from 41 collinear starts. The list's distances and energies, per Ce or Cr atom, are from rougher runs with fewer k-points, on one structure close to the final one. With the two compared states relaxed and with the full k-points, this state lies 166 meV per Ce or Cr atom below parallel spins. The list leaves out further states, from −207 up.", "In its magnetic order, a distortion strains the crystal by up to 1.2% and shifts atoms by up to 0.08 Å, which is averaged out in the structure that is given. Before that averaging, 2/3 of Cr has 5 S at 2.34 to 2.45 Å and 1/3 has 5 S at 2.34 to 2.49 Å; Ce has 8 S at 2.84 to 3.13 Å.", "The ground state's bands, in r²SCAN, touch or overlap only slightly, and that functional can close a real gap."]}}